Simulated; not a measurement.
{"series": "the O 1s line of O that is bonded to two Hf and two Mo at an interface, from that of the monoclinic HfO₂(010) there, by the stack", "what_changes": "the stack, and the atom's own place and strain", "about": "These values are gathered from the members' own records, and the series may have further members that aren't given here. A pair of members is compared in the methods that have both. The methods disagree on it if two put it in opposite orders, each by more than any stated margin, and it's otherwise too close to tell if one is within that margin. Signs are counted likewise. A percentage is null where the mean size is within the margin. Agreement between methods doesn't show that they're right.", "quantities": [{"quantity": "its shift, in eV", "methods_and_checks": ["XPS binding energies by ΔSCF in VASP 6.6.1, with plane waves to 420 eV and PAW potentials, in the meta-GGA r²SCAN, the meta-GGA LAK and the GGA PBEsol, each self-consistent. A binding energy is the total energy with one core electron taken from one atom, less the ground state's, with the atoms held. The valence electrons relax about the hole. The hole is spherical and has no spin, and the other core electrons are frozen, so there are no multiplets, spin–orbit splittings, satellites or widths. The structures were relaxed beforehand in our DFT code's r²SCAN. The runs have the one k-point (¼, ¼, 0), 0.2 eV of Gaussian smearing and no spin. The electron goes to the Fermi level, so the cell stays neutral. The hole's periodic images are removed by this study's own model of a Gaussian charge between grounded plates, with the oxide's calculated optical permittivity. The metal's electrons screen the hole, partly on its own atom, whose gain is counted in the bands within about 1 eV of the Fermi level. Holes are made only in the metal and within about 5.5 Å of it, since in so small a cell a further one and its images can pull the oxide's conduction band down to the Fermi level. Each binding energy is calculated as a difference from the same line in a gas, and put on an absolute scale by the measured O 1s at 539.9 eV in H₂O (as given in Huang, J. Chem. Theory Comput., 20, 7990, 2024). A shift uses no measured value. Against measurements, this study's HSE06 values (r²SCAN's at metals) were off on average by 0.32 eV (28.4%) in 55 shifts of atoms at interfaces or defects (with the right sign in 50 of the 51 of 0.3 eV or more), 0.33 eV (12.1%) in 16 shifts between layers (with the right sign in 16 of the 16 of 0.3 eV or more) and 0.42 eV (42% of a typical shift of 1 eV) in 38 lines counted from another element's or from a metal's Fermi level. Our marks are 25% with nine right signs in ten for each of the first two groups, and 0.5 eV for the third. By those, the first misses. Without GeO₂'s values, whose miss led us to change Ge's PAW file, the first group was 0.29 eV (26.6%) off, and the first misses. 49 more measured values have no calculated one. A measured peak's assignment to a bonding is itself often inferred, and some were measured on another shell, as Ga's and Ge's 3d. Of the shifts in the first two groups, O's 12 were 0.50 eV (32.1%) off. As a test of the frozen core, HSE06's shifts between gas molecules were set against all-electron ΔSCF in PySCF: O 1s was, on average over 15 shifts, 0.02 eV (1%) off. Each value is one atom's, in one small model, and atoms of one bonding differ by a few tenths of an eV in a glass. The core is frozen but for the hole."], "members": [{"member": "O76 in a stack of monoclinic HfO₂(010) between Mo(110) electrodes, 1.6 Å into the monoclinic HfO₂(010) from the electrode's outer plane at interface 1", "note": "At a gate the oxide's mean line has the screening of up to three holes, which the metal screens unevenly, so it's uncertain by a few tenths of an eV.", "r²SCAN": -0.29, "LAK": -0.36, "PBEsol": -0.18}, {"member": "O77 in a stack of monoclinic HfO₂(010) between Mo(110) electrodes with 5.6 more O per nm², 1.7 Å into the monoclinic HfO₂(010) from the electrode's outer plane at interface 1", "note": "At a gate the oxide's mean line has the screening of up to three holes, which the metal screens unevenly, so it's uncertain by a few tenths of an eV.", "r²SCAN": -0.45, "LAK": -0.5, "PBEsol": -0.35}], "agreement": {"margin": 0.1, "all methods": {"on_each_member's_sign": {"agree": 2, "disagree": 0}, "on_each_pair's_order": {"agree": 1, "disagree": 0}}, "LAK against r²SCAN": {"on_each_member's_sign": {"agree": 2, "disagree": 0}, "on_each_pair's_order": {"agree": 1, "disagree": 0}, "mean_difference": -0.06, "mean_absolute_difference_as_percent_of_the_mean_size": 16.2, "mean_absolute_difference_in_changes_between_members_as_percent_of_their_mean_size": 12.5}, "PBEsol against r²SCAN": {"on_each_member's_sign": {"agree": 2, "disagree": 0}, "on_each_pair's_order": {"agree": 1, "disagree": 0}, "mean_difference": 0.105, "mean_absolute_difference_as_percent_of_the_mean_size": 28.4, "mean_absolute_difference_in_changes_between_members_as_percent_of_their_mean_size": 6.2}}}]}